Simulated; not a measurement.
{"material": "amorphous SiO₂/largely crystalline HfO₂ with an oxide layer of 75% B and 25% Lu", "family": "dipole layers between amorphous silica and largely crystalline hafnia", "design": {"dopant": "Lu", "codopant": "B", "share": 75}, "added_cations_1e14_per_cm2": {"B": 5.44, "Lu": 1.81}, "method": "Learned potentials made this structure. NEP89 quenched the two films, and PET-MAD relaxed them, and then, with every mass set to 25 u, melted the middle of the stack at 5000 K, held it at 3200 K for 4.5 ps, cooled it to 1400 K in 9 ps and then to 100 K, and relaxed it. r²SCAN at 500 eV (PAW, Γ point, dipole correction) then relaxed it for up to 12 steps, towards 0.12 eV/Å. Atoms tagged 0 stayed where the potentials put them, and those tagged 2 moved as one body. The undoped stacks' and crystalline oxides' values were calculated beforehand in the DFT code, with the same PAW files. A threshold shift is the vacuum step of a blank, which is the same stack with a layer of HfO₂, less this stack's.", "check_against_measurements": "This method missed its check: for six elements, differences between mean shifts were 0.32 V off, where 0.25 was allowed and predicting no change gives 0.44. That supports a large change's direction, and not its size. The other quantities are unchecked. No measured shift was compared for B. No measured shift was compared for Lu.", "limits": "There is no silicon channel, gate metal or fixed charge, and the layer was put at the interface by hand. The potentials have no explicit long-range electrostatics. PET-MAD's energies favour large dipoles more than r²SCAN's do, so it probably exaggerates differences between layers. The slab's free faces can set its gap. The melt's height is fixed by an assumed volume for each oxide, which the added thickness mostly repeats.", "note": "This is one small glass. Its step scatters from glass to glass by 0.6 to 1.2 V, depending on the layer, so only the mean of many is a prediction. A state's shares are as the DFT code divides it among the atoms, and another division would give other shares.", "zero_of_the_shifts": "The blank only adds HfO₂ to HfO₂, which should shift nothing, yet its vacuum step lies 0.26 ± 0.05 V from that of the stack with no layer, for an unknown cause. So the zero of these shifts is unsure by about that much, and those from the blank were mostly more negative than the measured ones. This layer's mean shift is negative from the blank and positive from the stack with no layer, so the calculation doesn't show which way it moves a threshold.", "threshold_shift_of_all_cells_V": {"mean": -0.133, "standard_error": 0.079, "cells": 128, "mean_from_the_stack_with_no_layer": 0.132}, "r2SCAN": {"vacuum_step_hafnia_less_silica_eV": -1.266, "slab_gap_eV": 3.913, "highest_filled_state_shares": {"O": 0.92, "Si": 0.0, "Hf": 0.02, "B": 0.02, "Lu": 0.04}, "lowest_empty_state_shares": {"O": 0.38, "Si": 0.0, "Hf": 0.62, "B": 0.01, "Lu": 0.0}, "threshold_shift_V": -0.117, "largest_force_left_eV_per_angstrom": 0.102, "dopants": {"B": {"effective_coordination_number": 2.98, "oxygen_bond_angstrom": 1.375, "share_of_its_oxygens_on_Si": 0.22, "share_of_its_oxygens_on_Hf": 0.67}, "Lu": {"effective_coordination_number": 4.3, "oxygen_bond_angstrom": 2.161, "share_of_its_oxygens_on_Si": 0.22, "share_of_its_oxygens_on_Hf": 0.67}}, "Si_O_Si_bridges": 45, "oxygens_on_one_Si": 6, "O_O_bonds": 0}, "structure_from_the_learned_potentials": {"cell_angstrom": [10.5, 10.5, 29.0], "elements": "O O O O O O O O Si O Si O O O Si O Si O O Si O Si O O Si Si Si O O O Si O O O Si O Si O O O Si O O O O O O O O Si Si Si Si O Si O O O O Si O O Si O Si O Si O O O Si Si Hf O O Hf Hf O O O O Hf O O O O O Hf O Hf O O O O Hf O O Hf O Hf O Hf O O O O O O Hf O O O O Hf Hf Hf O Hf O O Hf O O O Hf O Hf O O O Hf Hf O O Hf O Hf O O O Hf O Hf O O O B B O Lu O O B B O O B O O O O B O Lu", "tags": "00101010110110110010100000011110010101010110100010100010111100111010101121212222121221211112112121121212221122221211212211212212212211211112121111111111111111111111", "positions_angstrom": [[5.346, 7.885, 5.68], [6.791, 5.822, 6.08], [5.824, 0.233, 10.026], [0.037, 2.566, 6.896], [5.928, 6.162, 11.848], [3.437, 4.273, 8.315], [8.539, 5.36, 12.171], [1.665, 0.792, 5.927], [3.621, 8.921, 11.323], [7.522, 1.897, 10.884], [1.586, 2.216, 6.69], [7.206, 4.831, 10.014], [0.183, 8.972, 10.596], [2.336, 8.826, 7.426], [7.383, 0.632, 9.771], [1.862, 3.159, 10.342], [7.77, 0.373, 6.528], [4.191, 5.452, 6.056], [6.504, 3.746, 12.405], [1.474, 7.513, 7.902], [5.38, 1.359, 12.304], [8.383, 5.905, 6.35], [7.542, 0.557, 8.124], [5.347, 9.317, 7.876], [9.937, 8.491, 6.14], [5.214, 8.133, 8.991], [2.143, 9.734, 6.065], [0.058, 3.677, 12.062], [4.948, 8.617, 12.22], [3.882, 8.316, 9.85], [9.949, 10.335, 11.062], [5.153, 6.782, 8.075], [8.458, 3.424, 8.215], [1.432, 1.566, 12.658], [2.932, 2.97, 9.13], [3.451, 0.03, 11.183], [5.375, 6.476, 6.478], [7.508, 8.073, 12.53], [8.534, 5.994, 7.975], [2.299, 8.199, 11.862], [9.028, 3.075, 6.717], [7.455, 1.742, 13.822], [9.867, 4.922, 9.931], [8.937, 9.77, 6.229], [0.428, 6.426, 11.726], [9.098, 7.178, 5.603], [3.725, 9.862, 5.624], [1.899, 6.135, 7.123], [8.476, 10.134, 10.421], [8.52, 4.809, 9.085], [6.224, 7.743, 11.659], [2.922, 4.879, 6.884], [5.168, 9.394, 6.248], [10.449, 7.977, 7.594], [7.809, 7.77, 14.131], [0.84, 8.941, 5.361], [6.428, 8.025, 10.064], [0.02, 1.285, 10.516], [10.173, 10.426, 12.673], [0.846, 2.416, 11.383], [6.382, 10.398, 5.814], [2.355, 1.893, 8.076], [1.072, 7.666, 10.921], [4.207, 2.301, 9.943], [6.836, 2.172, 12.379], [8.192, 1.866, 6.02], [4.672, 1.04, 10.839], [2.261, 3.598, 6.092], [1.568, 7.145, 9.469], [8.988, 4.465, 5.865], [10.012, 5.113, 11.539], [7.047, 5.026, 11.615], [3.889, 2.569, 23.214], [7.066, 6.389, 14.707], [2.6, 4.322, 23.584], [4.416, 7.953, 17.151], [1.224, 4.321, 22.114], [0.102, 9.571, 21.818], [7.881, 6.064, 21.624], [7.876, 9.566, 21.623], [4.848, 6.603, 15.592], [3.886, 9.569, 23.215], [4.396, 2.612, 18.058], [5.355, 6.07, 21.816], [5.04, 7.819, 23.635], [3.962, 4.391, 19.769], [2.628, 9.569, 21.632], [0.075, 3.996, 17.815], [2.397, 8.087, 16.823], [7.193, 2.81, 15.874], [3.385, 1.413, 15.546], [7.846, 7.818, 23.576], [6.656, 1.005, 19.852], [10.256, 8.023, 16.099], [1.223, 7.822, 22.116], [3.865, 7.882, 19.246], [2.595, 0.819, 23.586], [2.767, 9.582, 19.499], [1.43, 7.776, 19.856], [3.892, 6.069, 23.212], [6.25, 4.728, 16.232], [6.475, 4.321, 22.109], [3.863, 0.808, 19.797], [10.286, 7.822, 23.639], [5.042, 4.32, 23.637], [2.598, 7.822, 23.588], [1.191, 5.775, 17.703], [1.442, 4.344, 19.965], [9.134, 9.569, 23.207], [2.632, 6.073, 21.631], [0.104, 2.572, 21.818], [5.35, 9.572, 21.819], [6.681, 4.352, 19.933], [9.136, 2.57, 23.208], [5.381, 4.421, 18.282], [2.649, 10.149, 15.816], [5.038, 0.821, 23.639], [2.811, 2.64, 19.479], [7.844, 0.822, 23.572], [10.285, 0.82, 23.636], [0.446, 7.825, 17.87], [5.302, 2.605, 15.0], [7.847, 4.323, 23.585], [9.363, 7.002, 18.662], [6.468, 0.821, 22.107], [7.878, 2.578, 21.624], [5.417, 0.836, 18.272], [0.107, 6.072, 21.823], [10.289, 4.319, 23.638], [1.307, 0.868, 19.972], [1.221, 0.821, 22.114], [9.136, 6.068, 23.21], [9.15, 3.403, 16.512], [0.778, 9.929, 18.285], [6.47, 7.821, 22.106], [6.956, 7.79, 20.037], [2.66, 5.992, 19.453], [3.751, 10.064, 17.702], [6.054, 8.915, 18.063], [2.63, 2.567, 21.632], [8.026, 5.978, 19.587], [5.352, 2.572, 21.819], [8.096, 2.423, 19.525], [9.192, 4.202, 19.278], [6.906, 2.865, 17.938], [4.303, 9.265, 15.317], [0.309, 0.53, 19.045], [10.394, 7.229, 14.967], [6.437, 6.528, 18.225], [2.644, 5.73, 15.812], [9.618, 1.183, 19.002], [6.515, 0.906, 16.5], [6.452, 7.844, 18.79], [6.05, 5.919, 15.489], [3.857, 5.837, 17.738], [7.244, 9.061, 14.869], [3.96, 2.674, 15.322], [1.385, 10.327, 14.31], [1.481, 2.664, 17.948], [0.929, 6.378, 14.823], [3.24, 3.813, 15.415], [0.837, 0.442, 13.239], [9.372, 7.363, 14.065], [5.903, 0.106, 14.627]]}, "structure_after_r2SCAN": {"cell_angstrom": [10.5, 10.5, 29.0], "elements": "O O O O O O O O Si O Si O O O Si O Si O O Si O Si O O Si Si Si O O O Si O O O Si O Si O O O Si O O O O O O O O Si Si Si Si O Si O O O O Si O O Si O Si O Si O O O Si Si Hf O O Hf Hf O O O O Hf O O O O O Hf O Hf O O O O Hf O O Hf O Hf O Hf O O O O O O Hf O O O O Hf Hf Hf O Hf O O Hf O O O Hf O Hf O O O Hf Hf O O Hf O Hf O O O Hf O Hf O O O B B O Lu O O B B O O B O O O O B O Lu", "tags": "00101010110110110010100000011110010101010110100010100010111100111010101121212222121221211112112121121212221122221211212211212212212211211112121111111111111111111111", "positions_angstrom": [[5.346, 7.885, 5.68], [6.791, 5.822, 6.08], [5.835, 0.265, 10.036], [0.037, 2.566, 6.896], [6.007, 6.35, 11.92], [3.437, 4.273, 8.315], [8.53, 5.411, 12.17], [1.665, 0.792, 5.927], [3.605, 8.977, 11.299], [7.503, 2.046, 10.734], [1.586, 2.216, 6.69], [7.196, 4.976, 9.979], [0.199, 9.078, 10.577], [2.336, 8.826, 7.426], [7.38, 0.694, 9.746], [1.857, 3.24, 10.309], [7.77, 0.373, 6.528], [4.191, 5.452, 6.056], [6.372, 3.883, 12.214], [1.474, 7.513, 7.902], [5.45, 1.452, 12.274], [8.383, 5.905, 6.35], [7.542, 0.557, 8.124], [5.347, 9.317, 7.876], [9.937, 8.491, 6.14], [5.214, 8.133, 8.991], [2.143, 9.734, 6.065], [0.075, 3.762, 12.083], [4.92, 8.702, 12.203], [3.879, 8.345, 9.841], [9.96, 10.439, 11.047], [5.153, 6.782, 8.075], [8.458, 3.424, 8.215], [1.46, 1.672, 12.59], [2.932, 2.97, 9.13], [3.454, 0.09, 11.176], [5.375, 6.476, 6.478], [7.506, 8.44, 12.453], [8.534, 5.994, 7.975], [2.286, 8.261, 11.85], [9.028, 3.075, 6.717], [7.606, 2.054, 13.622], [9.859, 4.906, 9.937], [8.937, 9.77, 6.229], [0.393, 6.5, 11.681], [9.098, 7.178, 5.603], [3.725, 9.862, 5.624], [1.899, 6.135, 7.123], [8.474, 10.239, 10.448], [8.52, 4.809, 9.085], [6.242, 7.921, 11.652], [2.922, 4.879, 6.884], [5.168, 9.394, 6.248], [10.449, 7.977, 7.594], [7.985, 8.158, 14.005], [0.84, 8.941, 5.361], [6.438, 8.091, 10.045], [0.006, 1.391, 10.483], [10.179, 10.554, 12.656], [0.839, 2.519, 11.347], [6.382, 10.398, 5.814], [2.355, 1.893, 8.076], [1.053, 7.746, 10.907], [4.207, 2.327, 9.945], [6.857, 2.363, 12.226], [8.192, 1.866, 6.02], [4.69, 1.081, 10.842], [2.261, 3.598, 6.092], [1.561, 7.19, 9.474], [8.988, 4.465, 5.865], [10.006, 5.173, 11.532], [7.036, 5.174, 11.572], [3.921, 3.266, 22.965], [7.243, 6.816, 14.618], [2.632, 5.02, 23.335], [4.548, 8.545, 16.97], [1.255, 5.018, 21.865], [0.133, 10.269, 21.568], [7.913, 6.762, 21.374], [7.907, 10.263, 21.374], [4.991, 7.184, 15.382], [3.917, 10.266, 22.966], [4.417, 3.214, 17.835], [5.386, 6.767, 21.567], [5.071, 8.516, 23.386], [3.955, 5.018, 19.554], [2.659, 10.267, 21.382], [0.17, 4.694, 17.698], [2.525, 8.706, 16.61], [7.322, 3.368, 15.747], [3.521, 2.018, 15.161], [7.877, 8.515, 23.326], [6.731, 1.677, 19.67], [10.309, 8.333, 15.854], [1.254, 8.519, 21.867], [3.942, 8.544, 19.037], [2.626, 1.517, 23.336], [2.821, 10.236, 19.263], [1.5, 8.447, 19.607], [3.923, 6.766, 22.963], [6.326, 5.313, 16.168], [6.506, 5.018, 21.86], [3.948, 1.443, 19.609], [10.318, 8.519, 23.39], [5.073, 5.017, 23.387], [2.629, 8.52, 23.338], [1.304, 6.435, 17.49], [1.428, 5.017, 19.706], [9.166, 10.266, 22.958], [2.663, 6.77, 21.381], [0.135, 3.269, 21.569], [5.382, 10.269, 21.57], [6.684, 5.084, 19.658], [9.168, 3.268, 22.958], [5.369, 4.978, 18.069], [2.866, 10.762, 15.605], [5.069, 1.518, 23.389], [2.858, 3.256, 19.248], [7.876, 1.519, 23.323], [10.316, 1.518, 23.387], [0.515, 8.48, 17.606], [5.506, 3.214, 14.846], [7.879, 5.02, 23.336], [9.469, 7.665, 18.501], [6.499, 1.518, 21.857], [7.91, 3.276, 21.374], [5.527, 1.454, 18.093], [0.138, 6.77, 21.574], [10.32, 5.016, 23.389], [1.364, 1.526, 19.708], [1.252, 1.518, 21.865], [9.167, 6.766, 22.96], [9.217, 4.03, 16.417], [0.771, 10.576, 18.043], [6.502, 8.518, 21.857], [6.999, 8.506, 19.811], [2.706, 6.659, 19.216], [3.764, 10.771, 17.49], [6.069, 9.759, 17.916], [2.661, 3.264, 21.383], [8.033, 6.7, 19.32], [5.383, 3.269, 21.569], [8.173, 3.099, 19.303], [9.192, 4.898, 19.088], [6.905, 3.417, 17.762], [4.527, 9.826, 15.187], [0.353, 1.185, 18.791], [10.527, 7.613, 14.696], [6.502, 7.42, 17.879], [2.81, 6.316, 15.578], [9.679, 1.872, 18.773], [6.712, 1.459, 16.344], [6.531, 8.654, 18.56], [6.168, 6.461, 15.376], [3.952, 6.474, 17.538], [7.552, 9.448, 14.83], [4.144, 3.27, 15.051], [1.366, 10.578, 14.331], [1.547, 3.333, 17.72], [1.094, 6.817, 14.539], [3.448, 4.42, 15.164], [0.832, 0.599, 13.214], [9.524, 7.733, 13.768], [6.244, 0.485, 14.532]]}, "run_times": ["melt and quench of 2 cells with the learned potential PET-MAD, 64 runs (164 atoms): 1,990 to 3,538 s each on 4 vCPUs (AMD EPYC, Intel Xeon).", "r²SCAN relaxation, 128 runs (164 atoms): 103 to 1,039 s each on 16 vCPUs (AMD EPYC, Intel Xeon).", "HSE06 single point, 4 runs (164 atoms): 439 to 869 s each on 16 vCPUs (AMD EPYC, Intel Xeon)."]}